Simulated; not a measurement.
{"formula": "PdPt5Ga2", "space_group": "Pbam", "property": "plasma frequency and Fermi velocity", "method": {"name": "r²SCAN", "program": "The DFT code and BoltzTraP2 26.3.1", "known_error": "In our tests on 28 metals, its plasma frequencies missed the measured ones by 13% in the median and were mostly too high, most of all in the magnets Fe and FeSn, at 1.7 and 2.6 times the measured."}, "notes": ["BoltzTraP2 interpolated the bands from 2652 irreducible k-points. The sums over the Fermi surface are at 300 K, without spin–orbit coupling. The plasma frequency is Drude's, unscreened. All electrons are taken to have one mean free path λ, which isn't calculated. Correlations that make electrons heavier are left out."], "values": {"plasma_frequency_eV": 3.9, "rms_fermi_velocity_1e5_m_per_s": 3.3, "resistivity_times_mean_free_path_1e-16_ohm_m2": 11.4, "lowest_plasma_frequency_eV": 3.63, "highest_plasma_frequency_eV": 4.15, "resistivity_times_mean_free_path_along_best_axis_1e-16_ohm_m2": 10.2, "resistivity_times_mean_free_path_along_worst_axis_1e-16_ohm_m2": 12.9}, "structure": {"cell": {"a": 5.511, "b": 11.029, "c": 3.916}, "sites": [["Pd", "2a", 0, 0, 0], ["Pt", "2c", 0, 0.5, 0], ["Pt", "4g", 0.0048, 0.2511, 0], ["Pt", "4h", 0.2498, 0.6255, 0.5], ["Ga", "4h", 0.2469, 0.8763, 0.5]], "relaxed_in": "r²SCAN", "starting_structure": "a calculated one from the Alexandria database"}, "ground_state": {"method": "r²SCAN", "program": "dft", "energy_above_hull_meV_per_atom": 27, "magnetic_order": "none"}, "notes_on_the_results": {"notes": ["The plasma frequency is 4.15 eV along a, 3.91 along b and 3.63 along c, with a root mean square of 3.90. On their own k-mesh, these sums have 0.80 states per eV and atom at the Fermi level.", "The resistivity times λ is 10.2 × 10⁻¹⁶ Ω m² along a, 11.4 along b and 12.9 along c, with a harmonic mean of 11.4."]}, "run_times": {"this_property": ["r²SCAN single point with band energies, 13 runs (16 atoms, 180 k-points): from 18 s (bands at 64 k-points) to 84 s (bands at 663 k-points) on 16 vCPUs (Intel Xeon), summing to 12 min.", "BoltzTraP2, band interpolation and Boltzmann transport, 5 runs (16 atoms, 11 bands): from 3 s (64 irreducible k-points) to 35 s (2,652 irreducible k-points) on 4 vCPUs (AMD EPYC), summing to 57 s.", "Together these used 3.4 vCPU-hours."]}}